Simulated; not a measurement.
{"formula": "CaNb4O11", "space_group": "P6_322", "property": "spin–orbit splittings at the band edges", "method": {"name": "r²SCAN with spin–orbit coupling", "program": "dft", "known_error": "In our tests on 11 semiconductors with no atom heavier than tellurium, r²SCAN's split-off energies were typically 5% under the measured ones (in Carrier and Wei, arXiv:cond-mat/0403409), while its gaps are usually too narrow, and its spin splittings have had only one test against measurement (Sakano et al., arXiv:1205.3005)."}, "notes": ["The bands, and so the gap, were made self-consistent with spin–orbit coupling, with no atom moved.", "Coordinates of k are in the reciprocal axes of the conventional cell.", "The remaining notes are on the crystal's structure and ground state.", "In a wide-gap oxide of Ti, V, Nb, Ta, Mo or W, the gap in r²SCAN is typically 0 to 15% below the measured edge of absorption, by our tests."], "structure": {"cell": {"a": 6.235, "c": 12.281}, "sites": [["Ca", "2c", "1/3", "2/3", 0.25], ["Nb", "2d", "1/3", "2/3", 0.75], ["Nb", "6g", 0.6426, 0, 0], ["O", "4f", "1/3", "2/3", 0.0345], ["O", "6g", 0.2436, 0, 0], ["O", "12i", 0.0546, 0.4368, 0.6553]], "relaxed_in": "r²SCAN", "starting_structure": "a guess, made by putting other elements into another crystal's structure, and relaxing or resizing it with learned potentials"}, "values": {"r²SCAN_gap_without_the_coupling_eV": 3.24, "r²SCAN_gap_with_the_coupling_eV": 3.18, "valence_top_at": "A", "conduction_bottom_at": "near k = (0.33, 0.33, 0.17)", "valence_spin_splitting_meV": 0, "valence_spin_splitting_coefficient_α_eV_Å": "under 0.05", "conduction_spin_splitting_meV": 54}, "ground_state": {"method": "r²SCAN", "program": "dft", "energy_above_hull_meV_per_atom": 2, "magnetic_order": "none"}, "notes_on_the_results": {"notes": ["Without the coupling, neither edge is a threefold level that lies clear of the other bands, so no split-off energy is given.", "Spins at the valence edge: the band's two branches lie within 1 meV of each other. Near A they have no splitting that is linear in k, or one with a coefficient under 0.05 eV Å.", "Spins at the conduction edge: the band's two branches lie 54 meV apart, with their spins along [0 0 1]. The edge is a valley away from the k-points at which time reversal makes them meet, so it has no linear coefficient. Of such points the band comes nearest to the edge at M, 95 meV higher, near which its branches part by 2αk, with α of 0.29 eV Å along [0 0 1] and next to nothing across it."]}, "run_times": {"this_property": ["r²SCAN+SOC single point with band energies (32 atoms, 32 k-points, with a search for the band edges over many further k-points): 83 s on 16 vCPUs (AMD EPYC)."]}}